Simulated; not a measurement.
{"step": "AlH(CH3)2* → Al(CH3)2* + H*", "covered_by": "CO*, 12 in the cell, or 11.2 a nm²", "face": "RuAl(100)", "about": "Part of a network of reactions for the thermal atomic layer deposition of RuAl on itself. The slab was cut from the crystal at rev-vdW-DF2's lattice (a = 2.993 Å), and is 8.8 Å thick, with its lowest 57% of atoms held and Al outermost. In rev-vdW-DF2 it had the lowest surface energy of 8 endings of 5 low-index faces that aren't polar, each in its smallest cell, at chemical potentials midway between those of the film's equilibria with its two neighbouring solids. In rev-vdW-DF2's tests of this slab with Cl, CO and an adatom, a finer k-mesh than the energies' moved an energy of adsorption by up to 0.02 eV (0.9%), a wider cell (where the site was the same) by 0.02 eV (0.9%), and more held layers by 0.02 eV (1.2%), where the percentages are of those energies' mean size.", "method": "Plane-wave PAW DFT in our DFT code. rev-vdW-DF2 made the structures and vibrations, from starts that learned potentials proposed, and r²SCAN+rVV10, optB88-vdW and RPBE are single points on those structures. optB88-vdW is close kin to rev-vdW-DF2, so their agreement shows little. RPBE has no dispersion, so it binds large fragments too weakly, to the slab and to each other. A star marks what is adsorbed. Energies are electronic, with no zero-point energy unless they say so. PET-MAD ran with D3 dispersion. The slab is Al48Ru36, with its lowest 48 atoms held, in a cell of 1.07 nm² by 27.5 Å, with a dipole correction. Its k-mesh is 2×2 shifted for structures and 3×3 for energies, which are extrapolated from a Gaussian smearing of 0.2 eV. Each energy had a search for lower electronic states. rev-vdW-DF2's also tested for a magnet, and the other methods have spin only where it found one. In a bond or a structure the slab's atoms are marked (s) and the layer's (l), and z is from the slab's highest atom under the layer alone. Atoms count as bonded within 1.22 times the sum of their covalent radii plus 0.1 Å, and hollows of different stacking aren't told apart. Wavenumbers are with the slab held still, so by the reduced mass the stretch of a bond to one of its atoms is too low, by up to about half where that atom is much the lighter. The layer is held still too, so the stretch of a heavy atom's bond to one of its light atoms can be several times too low. The layer's copies are spectators, and whatever the equation names is added to them. Every structure has that same count, which stay whole on the slab but are arranged anew, and its energy is taken against the layer alone, as its own search arranged it, which needn't be the lowest way. What is added can squeeze the spectators into the rest of a small cell, which can cost more than on a wide face at this coverage. Only a metal atom that is added, bare or in a complex, may bond to spectators, and not if one of its ligands is their like. Any other bond to one counts as another species, and so as another step. Whether such a layer would form, or last at a process's temperature, isn't tested here. Each reactant and product is at its lowest found, in a cell of its own with the whole layer. But AlH(CH3)2* was sought by landing the free molecule, so a lower form may lie behind a barrier. A path may pass through such a form, and the values still count from the given one.", "the_layer_alone_in_rev-vdW-DF2": {"copies_by_their_bonds": {"C to 1 Al": 12}}, "search": "The learned potential PET-MAD began 18 scans and 40 guesses with the bonds half made, tried tops in 64 further arrangements of the spectators, and refined the lowest. DFT tried 1 of its lowest paths, and a lower one may exist. Moves between sites, of the spectators too, are taken to be faster than the step.", "known_errors": ["Against 15 barriers of small molecules on Ru, Rh, Ir and NiAl, derived from measurements (three are those of functionals that match molecular beams, one of them RPBE), the mean absolute error was 0.41 eV (46% of the mean size) in rev-vdW-DF2, 0.50 (55%) in r²SCAN+rVV10, 0.35 (39%) in optB88-vdW and 0.16 (18%) in RPBE. On average rev-vdW-DF2 put the 7 from the gas 0.56 eV (77%) too low, the 5 splittings on the surface 0.29 eV (31%) too low and the 3 recombinations 0.28 eV (22%) too high. In rev-vdW-DF2, 29 differences between them of over 0.2 eV (0.87 on average) were 58% off, and 86% had the right sign. So rev-vdW-DF2 missed our pass mark (0.2 eV and 25%, with differences under 50% off and 85% right in sign). RPBE met it. Trends between faces are barely tested. No measured case had a halogen, a precursor or a large ligand, or was on Mo or a silicide.", "In all 26 whole reactions that were checked against tabulated enthalpies (of metal halides, carbonyls and RuO₄), all four methods put the way from the gaseous precursor to the film too far uphill, by a mean 1.6 to 1.9 eV a molecule (47% to 57% of the mean size). Their spread doesn't show this error, and how it's shared among the steps is unknown.", "That check is of clean faces. Among spectators only two values were checked, water's binding among O on Ru and CO's barrier to burning among O on Rh (with 0.44 of a layer, against the measured 0.5), and the mean absolute error was 0.18 eV (20% of the mean size) in rev-vdW-DF2, 0.33 (37%) in r²SCAN+rVV10, 0.18 (21%) in optB88-vdW and 0.27 (30%) in RPBE. These are too few for a pass.", "A lower arrangement may exist. A fragment that is no step's reactant has seldom had such a start.", "Of 161 random states and tops on covered faces, a search twice as long from another seed found one lower by over 0.1 eV for 29 (18%), by 1.12 eV at most, and only a higher one for 25. It found one for 1 of the 2 that had none.", "In 14 random cases with no spin in the narrower cells, VASP's r²SCAN+rVV10 gave the saddles' heights over their two ends within 0.008 eV of this program's on average (1.0% of their mean size), and 0.04 eV at worst."], "outcome": "The top is a saddle that was converged on DFT's forces, with a negative curvature along its mode. DFT relaxations from its two sides gave the structures before and after it. Those could stop at 0.05 eV/Å, so either may be a shelf and no true minimum.", "top_above_the_reactants_eV": {"covered": {"rev-vdW-DF2": 1.42, "r²SCAN+rVV10": 1.0, "optB88-vdW": 1.92, "RPBE": 3.48, "range": "2.48 eV, 127% of their mean size (0.92 eV without RPBE)"}, "clean": {"rev-vdW-DF2": 1.08, "r²SCAN+rVV10": 1.28, "optB88-vdW": 1.05, "RPBE": 1.0}}, "top_above_the_free_molecule_eV": {"covered": {"rev-vdW-DF2": 1.13, "r²SCAN+rVV10": 0.67, "optB88-vdW": 1.49, "RPBE": 3.62, "range": "2.95 eV, 171% of their mean size (0.82 eV without RPBE)", "signs": "agree"}, "clean": {"rev-vdW-DF2": -0.91, "r²SCAN+rVV10": -0.96, "optB88-vdW": -0.92, "RPBE": -0.28}}, "top_above_the_products_eV": {"covered": {"rev-vdW-DF2": 0.94, "r²SCAN+rVV10": 1.01, "optB88-vdW": 1.04, "RPBE": 1.34, "range": "0.40 eV, 37% of their mean size (0.10 eV without RPBE)"}, "clean": {"rev-vdW-DF2": 0.23, "r²SCAN+rVV10": 0.22, "optB88-vdW": 0.24, "RPBE": 0.24}}, "reaction_energy_eV": {"covered": {"rev-vdW-DF2": 0.48, "r²SCAN+rVV10": -0.01, "optB88-vdW": 0.88, "RPBE": 2.14, "range": "2.15 eV, 245% of their mean size (0.89 eV without RPBE)", "signs": "too near zero to tell"}, "clean": {"rev-vdW-DF2": 0.85, "r²SCAN+rVV10": 1.06, "optB88-vdW": 0.81, "RPBE": 0.76}}, "rise_of_the_top_from_the_clean_face_eV": {"rev-vdW-DF2": 2.04, "r²SCAN+rVV10": 1.63, "optB88-vdW": 2.41, "RPBE": 3.91, "range": "2.28 eV, 91% of their mean size (0.78 eV without RPBE)", "signs": "agree"}, "rates": {"about": "By transition-state theory, at kT/h over the highest in free energy of the top and the two sides, with no tunnelling, diffusion or count of equivalent paths. Where two fragments meet, a constant is per site, and is to be multiplied by both coverages. The adsorbate's atoms vibrate harmonically on a rigid slab, with imaginary modes and those under 50 cm⁻¹ raised to that, which understates the entropy of what is loosely bound. They leave out the layer's own vibrations and the entropy of its arrangements.", "°C": [200, 300, 400], "forward": {"rev-vdW-DF2_zero_point_change_to_the_top_eV": 0.03, "rev-vdW-DF2_prefactor_over_the_top_at_300_°C_per_s": "1.7e+10", "log10_rate_constant_per_s": {"rev-vdW-DF2": [-5.2, -2.6, -0.7], "r²SCAN+rVV10": [-0.7, 1.1, 2.4], "optB88-vdW": [-10.5, -6.9, -4.4], "RPBE": [-27.1, -20.6, -16.1], "range": [26.4, 21.7, 18.5], "range_without_RPBE": [9.8, 8.0, 6.8]}}, "backward": {"rev-vdW-DF2_zero_point_change_to_the_top_eV": -0.03, "rev-vdW-DF2_prefactor_over_the_top_at_300_°C_per_s": "8.6e+12", "log10_rate_constant_per_s": {"rev-vdW-DF2": [3.2, 5.0, 6.2], "r²SCAN+rVV10": [2.5, 4.3, 5.6], "optB88-vdW": [2.1, 4.0, 5.4], "RPBE": [-1.0, 1.4, 3.2], "range": [4.2, 3.6, 3.0], "range_without_RPBE": [1.1, 1.0, 0.8]}}, "from_the_gas": {"about": "Of an ideal gas that is trapped at every collision, and then either leaves or takes this step, on 15 sites a nm². It assumes a free way to where the path begins, which may be a ready hole in the layer, so the real chance may be orders of magnitude lower.", "collisions_per_site_and_s_at_10_Pa": [11000.0, 9600.0, 8900.0], "log10_chance_per_collision_if_the_way_in_is_free": {"rev-vdW-DF2": [-19.2, -16.9, -15.2], "r²SCAN+rVV10": [-14.3, -12.9, -11.8], "optB88-vdW": [-23.0, -20.0, -17.9], "RPBE": [-45.8, -38.8, -33.9], "range": [31.5, 25.9, 22.1], "range_without_RPBE": [8.7, 7.1, 6.1]}}}, "in_rev-vdW-DF2": {"apart": {"AlH(CH3)2*": "it lies clear of the slab", "Al(CH3)2*": "Al to 1 Al; Al to a spectator's O; Al to a spectator's C", "H*": "H to 1 Ru"}, "along_the_path": {"before": {"eV_against_the_top_on_the_structures_mesh": -0.08, "parting_Al1–H10_Å": 1.85, "bonded": "Al to 2 Al; H to 1 Al; Al to a spectator's C"}, "top": {"eV_against_the_top_on_the_structures_mesh": 0.0, "parting_Al1–H10_Å": 2.22, "bonded": "Al to 1 Al; H to 1 Al; Al to a spectator's C; Al to a spectator's O"}, "after": {"eV_against_the_top_on_the_structures_mesh": -0.33, "parting_Al1–H10_Å": 3.09, "bonded": "Al to 1 Al; H to 2 Al; Al to a spectator's O; Al to a spectator's C"}}, "at_the_top": {"bonds_to_the_slab_Å": {"Al1–Al(s)": [2.97], "H10–Al(s)": [1.69]}, "own_bonds_Å": {"Al1–C2": 1.96, "Al1–C6": 1.97}, "bader_charge_e": 0.14, "bader_charges_e": {"Al1": 2.26, "C2": -0.72, "C6": -0.72}, "work_function_eV": {"the_layer_alone": 5.19, "with_it": 5.06}, "wavenumbers_cm-1": "93i 95 119 134 155 187 201 214 293 564 584 593 610 663 683 730 785 1177 1181 1391 1396 1405 1410 1421 2926 2932 2989 3001 3064 3072", "to_the_nearest_spectators_Å": ["Al1–C(l) 2.00", "Al1–O(l) 2.31", "H5–O(l) 2.30", "H10–C(l) 2.56"], "structure_Å": "Al1 0.00 0.00 2.90; C2 0.27 -1.60 4.00; H3 -0.48 -1.59 4.81; H4 1.26 -1.48 4.48; H5 0.26 -2.58 3.52; C6 -0.30 1.59 4.02; H7 0.36 1.40 4.88; H8 -0.01 2.57 3.61; H9 -1.32 1.67 4.42; H10 -1.87 -0.23 1.73; Al(s) -0.56 1.78 0.59; Al(s) -1.85 -0.30 0.04; C(l) 0.58 0.19 1.00; O(l) 1.80 0.72 1.65; O(l) 0.46 -3.33 1.35; C(l) -2.77 -2.62 1.85"}}, "notes": ["AlH(CH3)2* is bound differently on the clean face (Al to 4 Al and 1 Ru; C to 1 Al; H to 1 Al), so the two faces' values are of unlike states.", "Al(CH3)2* is bound differently on the clean face (Al to 4 Al and 1 Ru; C to 1 Al), so the two faces' values are of unlike states.", "The two faces' tops are bound in unlike ways, so their difference includes a change of path.", "In RPBE the reactant lies above the free molecule at this structure, so barriers and rates from that state mean little there."], "doubts": ["Some of these results are doubtful; see the notes after them."], "notes_on_the_results": {"doubts": ["In rev-vdW-DF2 1 of 5 starts of AlH(CH3)2* didn't stay as they were. The lowest of those bonded to a spectator, or changed or pushed off one, 0.24 eV above the given state.", "In rev-vdW-DF2 3 of 6 starts of Al(CH3)2* didn't stay as they were. The lowest of those bonded to a spectator, or changed or pushed off one, 2.16 eV below the given state, which may be short-lived.", "In rev-vdW-DF2 1 of 5 starts of H* didn't stay as they were. The lowest of those bonded to a spectator, or changed or pushed off one, 0.68 eV above the given state.", "The top, with the layer, moves an atom of the slab by about 1.12 Å, so it doesn't simply lie on the face as that was cut."]}, "run_times": ["a search for a fragment's layers with the learned potential PET-MAD (132 atoms): 3,800 s on 16 vCPUs (AMD EPYC).", "anneals by molecular dynamics, and relaxations with a learned potential, and not DFT (108 atoms): 190 s on one shared H100.", "relaxations with a learned potential, and not DFT (108 atoms): 2 s on one shared H100.", "rev-vdW-DF2 relaxation of a slab in our DFT code, 5 runs (108 atoms): 61 to 691 s each on 16 vCPUs (AMD EPYC, Intel Xeon).", "rev-vdW-DF2 single point on a slab in our DFT code, with a search for lower electronic states, 4 runs (108 to 118 atoms): 46 to 417 s each on 16 vCPUs (AMD EPYC, Intel Xeon).", "a search for a fragment's poses with the learned potential PET-MAD (94 atoms): 849 s on 16 vCPUs (AMD EPYC).", "a search for a step's saddles with the learned potential PET-MAD, 2 runs (94 to 118 atoms): 1,784 to 3,572 s each on 16 vCPUs (AMD EPYC, Intel Xeon).", "a search for a fragment's poses among spectators with the learned potential PET-MAD (118 atoms): 1,298 s on 16 vCPUs (AMD EPYC).", "rev-vdW-DF2 search for a saddle and its ends in our DFT code, with the learned potential PET-MAD choosing the steps (118 atoms): 521 s on 16 vCPUs (Intel Xeon).", "r²SCAN+rVV10 single point on a slab in our DFT code, with a search for lower electronic states, 2 runs (108 to 118 atoms): 197 to 214 s each on 16 vCPUs (Intel Xeon).", "optB88-vdW single point on a slab in our DFT code, with a search for lower electronic states, 2 runs (108 to 118 atoms): 57 to 95 s each on 16 vCPUs (AMD EPYC, Intel Xeon).", "RPBE single point on a slab in our DFT code, with a search for lower electronic states, 2 runs (108 to 118 atoms): 40 to 51 s each on 16 vCPUs (AMD EPYC, Intel Xeon).", "rev-vdW-DF2 force constants of an adsorbate by finite differences in our DFT code, 2 runs (118 atoms): 695 to 732 s each on 16 vCPUs (Intel Xeon)."]}